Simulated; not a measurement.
{"formula": "Ca3FeRhO6", "space_group": "R-3c", "property": "relaxed structure and formation energy", "method": {"name": "r²SCAN+U (U = 2.5 eV on Fe)", "program": "dft", "known_error": "On oxides and halides with a U in our tests, it missed measured formation enthalpies by 0.03 eV per atom and volumes by 1% on average. Its competing phases and elements may have used any of our builds. Put on one zero, their energies agreed within 0.13 meV per atom in nine of ten, but about one magnetic run in fifty ended in another state."}, "notes": ["A learned potential took the relaxation's first steps, and DFT finished it. No distortion of lower symmetry was looked for, except any that an order of spins or orbitals brings, so the crystal may be unstable against one.", "The hull is built from a list of measured and predicted phases of these elements, in the same method. Most of those were relaxed by a learned potential and then loosely by DFT, which in a few left the potential's cell as it was.", "The energies of the metals with a U, and of O₂, F₂ and Cl₂, each have a shift that is fitted to measured formation enthalpies.", "The formation energy is relative to fcc Ca, Fe's fitted energy, fcc Rh and O₂'s fitted energy.", "Our list of phases has no other structure of this formula, so none was compared.", "Its gap is called direct or indirect in the zone of the magnetic cell, which is twice as large as the crystal's primitive cell and folds its bands.", "In our tests on oxides, the gap in r²SCAN with a U missed measured ones by 0.5 eV on average, and was about as often too wide as too narrow.", "r²SCAN+U can choose the wrong magnetic order, or give one to a crystal that really has none."], "structure": {"cell": {"a": 9.144, "c": 10.783}, "sites": [["Ca", "18e", 0.3691, 0, 0.25], ["Fe", "6a", 0, 0, 0.25], ["Rh", "6b", 0, 0, 0], ["O", "36f", 0.0204, 0.1785, 0.3792]], "relaxed_in": "r²SCAN+U (U = 2.5 eV on Fe)", "before_relaxation": {"source": "a measured one from the Crystallography Open Database", "space_group": "R-3c", "cell": {"a": 9.188, "c": 10.775}, "sites": [["Ca", "18e", 0.3685, 0, 0.25], ["Fe", "6a", 0, 0, 0.25], ["Rh", "6b", 0, 0, 0], ["O", "36f", 0.0216, 0.1791, 0.3805]]}}, "values": {"formation_energy_eV_per_atom": -2.447, "energy_above_hull_meV_per_atom": 10, "band_gap_eV": 1.68, "gap_is_direct": true, "least_direct_gap_eV": 1.68, "density_g_per_cm3": 4.79, "volume_Å3_per_atom": 11.83, "magnetic_order": "antiferromagnetic", "kind_of_order_is_decided_in_this_method": true, "net_moment_μB_per_formula_unit": 0.0, "dimensions_of_bonding": 3, "is_polar": false, "nearest_neighbours_Å": {"Rh–O": 2.02, "Fe–O": 2.08, "Ca–O": 2.31}, "neighbours": {"Ca": "8 O at 2.31 to 2.58 Å", "Fe": "6 O at 2.08 Å [FeO₆ trigonal prism]", "Rh": "6 O at 2.02 Å [RhO₆ octahedron, angles 83 to 97°]", "O": "1 Rh at 2.02 Å, 1 Fe at 2.08 Å and 4 Ca at 2.31 to 2.58 Å"}, "shortest_distances_of_other_pairs_Å": {"Fe–Rh": 2.7, "Ca–Rh": 3.03, "Ca–Fe": 3.37, "Ca–Ca": 3.41}, "lowest_mixture_of_other_formulas": [{"formula": "Ca2Fe2O5", "space_group": "Pnma", "share_of_atoms": 0.409, "formation_energy_eV_per_atom": -2.452, "structure_is_from": "the Materials Project"}, {"formula": "CaRh2O4", "space_group": "Pnma", "share_of_atoms": 0.318, "formation_energy_eV_per_atom": -1.747, "structure_is_from": "the Materials Project"}, {"formula": "CaO", "space_group": "Fm-3m", "share_of_atoms": 0.273, "formation_energy_eV_per_atom": -3.293, "structure_is_from": "the Materials Project"}], "energy_above_that_mixture_meV_per_atom": 10}, "measured": ["Measured at an unlisted temperature: a = 9.188 Å and c = 10.775 Å (Davis et al., Journal of Solid State Chemistry 173, 122, 2003; COD 1531266). The relaxed volume is 0.9% smaller. In the measured cell, the relaxed fractional coordinates put every atom within 0.02 Å of its measured place.", "The measured magnetic order of its Fe atoms is antiferromagnetic, by magnetic susceptibility, on a polycrystal (Eyert et al., arXiv:cond-mat/0610120, 2006).", "The measured Weiss temperature is −20 K, by magnetic susceptibility, on a polycrystal (Eyert et al., arXiv:cond-mat/0610120, 2006).", "The measured isomer shift of its Fe atoms is 0.45 mm/s, against α-iron at 293 K, at room temperature, by Mössbauer spectroscopy, on a powder (Eyert et al., arXiv:cond-mat/0610120, 2006).", "The measured quadrupole splitting of its Fe atoms is 1.2 mm/s, at room temperature, by Mössbauer spectroscopy, on a powder (Eyert et al., arXiv:cond-mat/0610120, 2006).", "A real order can be non-collinear, or repeat over a longer distance than any of the few arrangements that are calculated.", "Measured: volume 11.94 Å³/atom (diffraction)."], "notes_on_the_results": {"notes": ["Through its 8 O, Ca shares faces with 4 Ca and 2 Rh, edges with 4 Ca and 3 Fe, and corners with 4 Ca, 2 Fe and 2 Rh. Through its 6 O, Fe shares faces with 2 Rh, edges with 9 Ca, and corners with 6 Ca. Through its 6 O, Rh shares faces with 6 Ca and 2 Fe, and corners with 6 Ca.", "The relaxed crystal is itself among the listed phases, and the Materials Project or the COD lists a sample in its space group.", "Occupations of the d shells' natural orbitals, out of 1 for each spin, with U = 2.5 eV on Fe: Fe, majority 1.00 × 5 and minority 0.26 × 2, 0.12 × 3."]}, "run_times": {"relaxation_and_ground_state": ["r²SCAN+U single point, 5 runs (22 atoms, spin-polarised): from 15 s to 23 s (both of those: 54 k-points, light settings) on 4 vCPUs (AMD EPYC), summing to 90 s.", "r²SCAN+U single point, 7 runs (spin-polarised): from 9 s (44 atoms, 3×3×3 k-mesh, light settings) to 66 s (44 atoms, 80 k-points) on 16 vCPUs (AMD EPYC), summing to 2.9 min.", "r²SCAN+U relaxation (22 atoms, 54 k-points, spin-polarised, 5 steps): 15 s on 16 vCPUs (AMD EPYC).", "r²SCAN+U single point (22 atoms, 54 k-points, light settings): 16 s on 4 vCPUs (AMD EPYC).", "r²SCAN+U single point with band energies, 2 runs (44 atoms, 80 k-points, spin-polarised): 61 s (bands at 11 k-points) and 2.0 min (bands at 56 k-points) on 16 vCPUs (AMD EPYC).", "Together these used 1.8 vCPU-hours."]}}